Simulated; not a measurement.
{"formula": "Y2MgAg2", "space_group": "P4/mbm", "property": "orbital make-up of the electronic states", "method": {"name": "r²SCAN, with Löwdin's projections of the states", "program": "our DFT code", "known_error": "In our tests on 61 crystals, our DFT code and VASP agreed within 0.05 eV on a centre and 1 point on a share nine times in ten, but another choice of orbitals often changes a share by 10 to 60% of itself, and typically moves a centre by 0.1 eV, or by 0.3 for an early metal's d and 0.7 for a metal's p."}, "notes": ["Our DFT code projects the states on free atoms' orbitals, made orthogonal by Löwdin's method, and our own script averages over energy, so counts and shares are approximate.", "A shell's centre is the mean energy of the middle 80% of its filled states, over all its element's atoms, and its marks are the means around their 10% and 90% points. Its count includes its share of the bonds, so a formally empty shell has one too.", "Energies are from the Fermi level, and states are counted down to −12 eV, or −17 for Y 4d. A shell may have gaps between its marks, so its centre is a mean and needn't be a level. Weight in a distant band can pull a mark far out, and the centre too.", "Densities of states are of both spins, and are converged to about 5%, except beside narrow peaks and in dips. Those at the Fermi level are averaged over about 0.1 eV, so beside a steep edge they take in its tail.", "The rest of the states lies in shells that aren't named, such as most elements' outer s, or in no orbital, as between the atoms. Most metals' empty p shells aren't projected on, so their neighbours' counts and shares take in part of that weight.", "The d shell of Y is wide enough to take in part of the neighbours' states, so its weight in the filled states and at the Fermi level can be too high."], "structure": {"cell": {"a": 7.971, "c": 3.83}, "sites": [["Y", "4g", 0.1692, 0.6692, 0], ["Mg", "2b", 0, 0, 0.5], ["Ag", "4h", 0.3716, 0.8716, 0.5]], "relaxed_in": "r²SCAN", "starting_structure": "a calculated one from the Alexandria database"}, "values": {"filled_shells": {"Y 4d": {"electrons_per_atom": 2.3, "centre_eV": -1.68, "lower_mark_eV": -5.2, "upper_mark_eV": -0.1}, "Ag 4d": {"electrons_per_atom": 9.7, "centre_eV": -5.43, "lower_mark_eV": -5.9, "upper_mark_eV": -5.0}}, "states_at_the_fermi_level_per_eV_per_atom": 1.08, "mean_states_per_eV_per_atom_in_ranges_from_the_fermi_level": {"−1.5 to 0 eV": 0.55, "−0.3 to 0 eV": 0.9, "0 to 0.3 eV": 0.93, "0 to 1.5 eV": 0.72}, "shares_at_the_fermi_level_percent": {"Y 4d": 62, "Ag 4d": 2, "the rest": 36}, "states_at_the_fermi_level_per_eV_per_atom_of_its_element": {"Y 4d": 1.68, "Ag 4d": 0.053}}, "ground_state": {"method": "r²SCAN", "program": "our DFT code", "energy_above_hull_meV_per_atom": 15, "magnetic_order": "none"}, "notes_on_the_results": {"notes": ["Within 1.5 eV of the Fermi level the density of states, per eV and atom and averaged over about 0.1 eV, is highest (1.10) at +0.05 eV. It stays above half of that from −0.53 to +0.42 eV. Within 1.5 eV of the Fermi level it is lowest (0.31) at −1.45 eV."]}, "run_times": {"this_property": ["Our DFT code, r²SCAN single point with density of states (10 atoms, 225 k-points, 1,377-point k-mesh for the density of states): 18 s on 16 vCPUs (AMD EPYC)."]}}